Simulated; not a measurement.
{"formula": "Ba2AcPuO6", "space_group": "P2_1/c", "property": "magnetic ground state among collinear orders", "method": {"name": "r²SCAN", "program": "dft", "known_error": "On compounds of Ce, Yb and the actinides in our tests, it told rightly whether a magnet has a net moment or is an antiferromagnet in 29 of 41, and gave moments to 30 of 43 that have no magnetic order."}, "notes": ["The moments are spins alone, and a site's is that within a sphere whose radius is about 0.4 of its atom's shortest bond.", "A label such as O1 counts that element's sites, in the structure's order.", "The values with spin–orbit coupling rest on a further run, with no atom moved and the spins started along c. All the others leave it out. A small change in an actinide's spin doesn't show that the coupling matters little.", "A partly filled 5f shell has several states in r²SCAN, and a calculation can end in one that is up to 0.1 eV per atom above the lowest, with another gap and another ranking of the magnetic orders.", "The moments on plutonium are the spins alone, without the orbital moment, which opposes the spin and is usually as large or larger. The real moments on plutonium, and their order, may be quite different, or they may vanish.", "r²SCAN puts the filled 5f levels of plutonium too high and the empty ones too low, so the real gap may be much wider than r²SCAN's, as it was by 1.5 to 2 eV in our tests of three dioxides."], "caution": "Some of these results are doubtful; see the notes after them.", "structure": {"cell": {"a": 6.32, "b": 6.367, "c": 10.917, "beta": 124.94}, "sites": [["Ba", "4e", 0.2597, 0.0323, 0.7498], ["Ac", "2a", 0, 0, 0], ["Pu", "2d", 0.5, 0, 0.5], ["O", "4e", 0.1771, 0.0309, 0.2698], ["O", "4e", 0.279, 0.6955, 0.0472], ["O", "4e", 0.3612, 0.2297, 0.0537]], "relaxed_in": "r²SCAN", "starting_structure": "a calculated one from the Alexandria database"}, "values": {"magnetic_order": "antiferromagnetic", "kind_of_order_is_decided_in_this_method": true, "net_moment_μB_per_formula_unit": 0.0, "site_moments_μB": {"Pu": [2.77, -2.77], "O1": [0.03, -0.03], "O3": [0.03, -0.03]}, "with_spin_orbit": {"sizes_of_spin_moments_μB": {"Pu": 2.58}}, "without_it_on_the_same_k_points": {"sizes_of_spin_moments_μB": {"Pu": 2.77}}, "list_of_orders": [{"order": "the ground state's order (spins opposed in 1/3 of the Pu–Pu pairs at 6.32 Å and 2/3 at 6.36 Å)", "energy_meV_per_magnetic_atom": -1.5}, {"order": "spins opposed in all of the Pu–Pu pairs at 6.32 Å and none at 6.36 Å", "energy_meV_per_magnetic_atom": -1.4}, {"order": "spins opposed in 2/3 of the Pu–Pu pairs at 6.32 Å and 1/3 at 6.36 Å", "energy_meV_per_magnetic_atom": -1.0}, {"order": "spins opposed in 1/3 of the Pu–Pu pairs at 6.32 Å and 1/3 at 6.36 Å", "energy_meV_per_magnetic_atom": -0.4}, {"order": "parallel spins", "energy_meV_per_magnetic_atom": 0}]}, "ground_state": {"method": "r²SCAN", "program": "dft", "energy_above_hull_meV_per_atom": 0}, "notes_on_the_results": {"notes": ["By their coarse meshes of k-points, the list's energies can be several meV off.", "Spins are opposed in 1/3 of the Pu–Pu pairs at 6.32 Å and in 2/3 at 6.36 Å. The spins form alternating (100) layers, 5.2 Å apart. With its spins parallel, the net moment is 3.00 μB per formula unit, which counts the spin outside the spheres too.", "This is the lowest state found from nine collinear starts. The list's distances and energies, per Pu, are from rougher runs with fewer k-points, on the structure relaxed from parallel spins. With the full k-points, and relaxed only where that promised a gain, this state lies 1.5 meV per Pu below parallel spins. Relaxing this order promised next to no gain, so its structure is the one to which the parallel start relaxed. The list leaves out further states, from +0.1 up."]}}